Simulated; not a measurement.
{"material": "amorphous Si₅₀K₃₀P₁₂Na₈ oxide", "nominal_atomic_percent": {"K": 12.05, "Na": 3.21, "O": 59.84, "P": 4.82, "Si": 20.08}, "how_its_cells_were_made": "The learned potential PET-MAD-S 1.6 cooled 6 melts of about 100 atoms (starting temperature 3900 to 4500 K) at 85 to 98 K/ps, with its pressure corrected to DFT's, to 45% of their starting temperature, and then to 300 K in a few ps. VASP, in r²SCAN+rVV10 without spin, then relaxed each glass's atoms and volume at 0 K. Springs kept the hot anions from pairing. So fast a quench leaves more disorder than a real glass has, and the composition may really crystallise or unmix.", "cell": "Number 4 of 6. One cell's values scatter about the glass's.", "atoms_in_the_cell": {"K": 12, "Na": 4, "O": 58, "P": 4, "Si": 20}, "structure": {"method": "A learned potential's quench, last relaxed in r²SCAN+rVV10 by our DFT code.", "cubic_cell_side_angstrom": 11.558, "positions_angstrom": {"K": [[4.26, 9.03, 8.19], [6.03, 3.3, 5.8], [7.46, 0.3, 9.86], [1.85, 2.55, 6.91], [8.72, 7.96, 8.8], [2.92, 10.32, 0.16], [9.51, 4.67, 6.22], [10.32, 11.21, 0.74], [6.79, 11.44, 5.35], [2.44, 9.02, 4.63], [6.55, 7.31, 5.69], [0.19, 10.57, 8.27]], "Na": [[5.75, 10.48, 2.24], [4.29, 5.11, 2.68], [1.61, 6.68, 7.77], [9.95, 6.85, 1.82]], "O": [[4.93, 4.63, 8.9], [1.35, 5.87, 10.13], [0.17, 7.53, 0.25], [3.5, 7.28, 6.34], [7.12, 0.47, 2.89], [0.16, 7.02, 5.11], [3.76, 6.81, 9.83], [0.54, 4.55, 4.31], [9.66, 3.55, 9.33], [8.79, 11.47, 7.32], [10.49, 3.8, 0.27], [9.96, 0.93, 10.09], [1.77, 8.85, 2.03], [2.14, 0.92, 2.14], [2.44, 5.02, 6.4], [4.26, 2.41, 1.36], [2.24, 3.56, 2.42], [8.15, 4.72, 11.14], [10.46, 1.83, 7.58], [4.63, 5.35, 5.06], [8.19, 9.52, 10.89], [11.31, 2.82, 2.53], [9.64, 8.01, 3.83], [6.12, 7.08, 8.5], [2.99, 2.68, 9.22], [0.49, 2.54, 9.4], [1.41, 2.04, 4.38], [3.23, 0.03, 4.3], [10.97, 9.47, 5.55], [8.7, 9.07, 1.69], [5.23, 2.52, 10.47], [7.21, 9.25, 3.98], [2.23, 11.37, 6.58], [10.29, 5.96, 10.26], [0.62, 11.13, 3.85], [6.84, 5.41, 1.84], [7.68, 5.34, 4.47], [6.81, 2.06, 0.75], [3.48, 4.5, 11.04], [10.47, 0.56, 5.55], [7.13, 3.13, 3.12], [8.11, 7.18, 0.28], [8.51, 2.1, 6.02], [1.9, 2.34, 0.03], [4.28, 1.34, 6.2], [5.87, 5.97, 10.98], [6.27, 8.78, 0.91], [0.6, 6.46, 2.51], [2.61, 6.63, 0.76], [4.51, 10.36, 6.06], [2.55, 6.3, 4.21], [5.05, 0.12, 0.18], [1.85, 0.26, 9.9], [9.09, 1.98, 1.77], [9.26, 4.57, 2.43], [9.44, 7.37, 6.45], [0.1, 7.96, 9.11], [9.61, 10.57, 3.57]], "P": [[7.69, 8.73, 0.5], [3.37, 5.94, 5.64], [3.6, 0.01, 5.95], [9.42, 1.08, 6.64]], "Si": [[2.8, 5.95, 10.85], [5.31, 1.65, 0.3], [7.7, 4.66, 3.07], [4.17, 3.57, 9.87], [1.82, 1.81, 10.03], [0.95, 6.11, 4.05], [2.66, 2.3, 1.42], [10.34, 7.94, 5.32], [7.19, 5.81, 0.3], [1.85, 0.61, 3.71], [10.0, 3.3, 1.73], [8.63, 9.25, 3.35], [10.5, 2.11, 9.22], [0.98, 3.28, 3.43], [5.28, 6.17, 9.45], [7.49, 1.8, 2.21], [10.79, 10.81, 4.64], [1.35, 7.48, 1.42], [9.66, 4.51, 10.62], [0.07, 6.92, 10.27]]}}, "density": {"method": "The volume that VASP's r²SCAN+rVV10 gave after the learned potential's quench.", "known_error": "It was 4% from the measured density (root mean square) in 45 oxide glasses and dense films.", "g_per_cm3": 2.34}, "thermal_conductivity": {"method": "Calculated by the harmonic theory of Allen and Feldman, in r²SCAN+rVV10 without spin, by our plane-wave PAW DFT code. That relaxed the cell's atoms again at its volume, to 0.003 eV/Å, and found its force constants by perturbation theory, at 500 eV and Γ. They were interpolated to 4×4×4 wavevectors, with the long-ranged forces of the Born charges. A mode's diffusivity sums its couplings to the others by the heat flux, and we gave that sum's delta function a Gaussian's standard deviation of 1.3 meV, which is four spacings of the lower half of the modes. The modes have Bose–Einstein statistics, and the structure is frozen at every temperature. Anharmonicity, the long free paths of sound waves, any electrons' heat and a film's interfaces are left out.", "known_error": "It usually reads low, and it failed its check on films. For about 55 bulk oxide glasses at room temperature, it gave a median 0.8 of the measured value, and 0.65 to 1.1 for eight in ten. About a quarter of those were measured as diffusivities, which we multiplied by our own heat capacities. For 19 oxide and nitride films the median was 0.8 too, but that range was 0.5 to 1.6, and it predicted the changes between one laboratory's films no better than assuming none. In–Zn and In–Ga–Zn oxides read 0.45 to 0.75, and no oxide of Hf or Zr could be checked. Other temperatures are nearly unchecked, and the cold values can be much lower still, as Si₃N₄'s was at 100 K.", "at_300_k_w_per_m_k": 0.557, "along_x_y_and_z_at_300_k_w_per_m_k": [0.613, 0.561, 0.499], "by_temperature_w_per_m_k": {"100 K": 0.352, "150 K": 0.435, "200 K": 0.489, "250 K": 0.528, "300 K": 0.557, "400 K": 0.6, "500 K": 0.629, "600 K": 0.648}}, "dielectric_response": {"method": "Perturbation theory in r²SCAN+rVV10 by our DFT code, on a shifted 2×2×2 mesh, with the ions' part from the harmonic modes at Γ. One soft mode can dominate that part in a cell.", "known_error": "These weren't themselves checked against measurements. In 356 oxide cells both constants were a median 2% above those of a method in VASP, whose static constant erred by about 25% against measured oxides. That one was 1.6 to 1.8 times too high for five of nine films with much La or Zr, and only 0.4 to 0.6 of the four highest measured constants, those of Nb₂O₅, SrTa₂O₆, LaLuO₃ and a bismuth borate.", "electronic_dielectric_constant": 2.2, "static_dielectric_constant": 6.6, "mean_born_charges_e": {"K": 1.18, "Na": 1.08, "O": -1.57, "P": 3.08, "Si": 3.0}}, "run_times": ["r²SCAN+rVV10 relaxation, perturbation theory with a field and Allen–Feldman sums in our DFT code (98 atoms): 497 s on 16 vCPUs (AMD EPYC)."]}